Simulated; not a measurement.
{"formula": "TlBa2LaCu2O7", "space_group": "Pmm2", "property": "electric field gradients and quadrupole couplings", "method": {"name": "r²SCAN+U (U = 3 eV on Cu)", "program": "dft", "known_error": "In our tests on 74 crystals, none a known magnet or with a U, 83 quadrupole couplings lay typically 10% from the measured ones, but small ones can be far off, and in four salts with nearly degenerate d orbitals Fe's Mössbauer splittings were mostly 1.6 to 3 times too large."}, "notes": ["The gradients are for atoms at rest. Vzz is the tensor's principal value of largest size. A coupling is the size of eQVzz/h, for the isotope's tabulated quadrupole moment Q (Stone, IAEA, INDC(NDS)-0833, 2021). A site's number counts its element's sites in the structure's order.", "Spin–orbit coupling is left out, which can move the gradients at and beside Tl. In our tests it moved some heavy elements' by next to nothing, and Bi's in Bi₂Se₃ by over half.", "We haven't compared a gradient at Tl with measurement, so the known error doesn't cover it.", "The gradients are those of the magnetic state, whose order, uneven filling of the orbitals or slight distortion can give a site a gradient or an asymmetry that the structure's symmetry forbids. Where it makes a site's atoms differ, the largest is given. An NQR line leaves out the hyperfine field of that order, which would split it.", "The remaining notes are on the crystal's structure and ground state.", "In our tests on ten oxides and oxychlorides of divalent Cu, the gap in r²SCAN with a U missed measured ones by 0.4 eV on average, and was from 1.0 too narrow to 0.4 too wide.", "r²SCAN+U can choose the wrong magnetic order, or give one to a crystal that really has none.", "Where Cu is beyond divalent, the gap and the moments can be false: r²SCAN with a U gave both to LaCuO₃, whose films are paramagnetic metals (Wang et al., arXiv:2504.07369, 2025)."], "caution": "Some of these results are doubtful; see the notes after them.", "values": {"sites": {"Tl": {"Vzz_1e21_V_per_m2": -40.6, "asymmetry": 0.82}, "Ba": {"Vzz_1e21_V_per_m2": -6.5, "asymmetry": 0.15, "isotope": "137Ba", "quadrupole_coupling_size_MHz": 37.1, "highest_NQR_line_MHz": 18.6}, "La": {"Vzz_1e21_V_per_m2": -11.2, "asymmetry": 0.0, "isotope": "139La", "quadrupole_coupling_size_MHz": 55.6, "highest_NQR_line_MHz": 11.9}, "Cu": {"Vzz_1e21_V_per_m2": -9.02, "asymmetry": 0.04, "Vzz_axis": "along b", "isotope": "63Cu", "quadrupole_coupling_size_MHz": 48.0, "highest_NQR_line_MHz": 24.0}, "O1": {"Vzz_1e21_V_per_m2": -8.87, "asymmetry": 0.74, "isotope": "17O", "quadrupole_coupling_size_MHz": 5.49, "highest_NQR_line_MHz": 1.52}, "O2": {"Vzz_1e21_V_per_m2": 14.0, "asymmetry": 0.08, "isotope": "17O", "quadrupole_coupling_size_MHz": 8.66, "highest_NQR_line_MHz": 2.59}, "O3": {"Vzz_1e21_V_per_m2": 11.1, "asymmetry": 0.38, "isotope": "17O", "quadrupole_coupling_size_MHz": 6.85, "highest_NQR_line_MHz": 2.0}, "O4": {"Vzz_1e21_V_per_m2": 11.0, "asymmetry": 0.37, "isotope": "17O", "quadrupole_coupling_size_MHz": 6.84, "highest_NQR_line_MHz": 2.0}}}, "structure": {"cell": {"a": 3.916, "b": 12.624, "c": 3.944}, "sites": [["Tl", "1a", 0, 0, 0], ["Ba", "2h", 0.5, 0.2043, 0.4399], ["La", "1d", 0.5, 0.5, 0.4404], ["Cu", "2g", 0, 0.3588, 0.9398], ["O", "1c", 0.5, 0, 0.3187], ["O", "2g", 0, 0.1652, 0.9215], ["O", "2g", 0, 0.3749, 0.4397], ["O", "2h", 0.5, 0.3757, 0.9414]], "relaxed_in": "r²SCAN+U (U = 3 eV on Cu)", "starting_structure": "a calculated one from the Materials Project"}, "ground_state": {"method": "r²SCAN+U", "program": "dft", "energy_above_hull_meV_per_atom": 0, "magnetic_order": "antiferromagnetic"}, "notes_on_the_results": {"notes": ["By Löwdin's projections, Cu's d orbitals hold 9.33 electrons, and dxy + dx²−y² − (dxz + dyz)/2 − dz² is −0.53, with z along the axis of Vzz. These counts move charge from anions to cations, so they compare only between sites with like neighbours, and to about 0.03 electron. A positive imbalance makes Vzz more positive, but uneven p orbitals, which aren't counted, often outweigh it.", "Where the asymmetry is near 1, Vzz's sign and axis say little.", "The remaining notes are on the crystal's structure and ground state.", "The electrons with a U may settle in several states, and this is the lowest that a search found in this cell."]}, "run_times": {"this_property": ["r²SCAN+U single point with electric field gradients (26 atoms, 100 k-points, spin-polarised): 2.0 min on 16 vCPUs (Intel Xeon).", "r²SCAN+U single point (26 atoms, 100 k-points, spin-polarised): 2.5 min on 16 vCPUs (Intel Xeon).", "Together these used 72 vCPU-minutes."]}}